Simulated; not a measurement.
{"formula": "MgGaAlO4", "space_group": "P4_122", "property": "phonon spectrum", "method": {"name": "harmonic phonons by finite displacements in r²SCAN", "program": "The DFT code for the forces and phonopy 4.13 for the interpolation, with our own scripts for the force constants and sums", "known_error": "In our tests of r²SCAN on insulators without moments, the highest optical frequency at Γ, without any longitudinal shift, was typically 1.3% from the measured one (91 crystals) and the entropy at 298 K 1.2% (62), with nine in ten within about 6 and 4%, but one soft polar mode was 30% too low."}, "notes": ["The force constants are from frozen waves at 6 distinct wavevectors, on a superlattice that is at least 11 Å across.", "The LO–TO splitting is from Born charges and ε∞ found by perturbation theory with r²SCAN.", "The optical frequencies at Γ are without the shift of the longitudinal modes.", "The sums over the modes are given whether or not the crystal survives to each temperature, and leave out anharmonicity and thermal expansion.", "An instability between the calculated wavevectors could be missed, as could a weak one to a uniform strain.", "The Debye temperature is that of a Debye spectrum with the same mean frequency, and can lie far from the usual one, which rests on the sound waves.", "The dispersion's lines are in the reciprocal axes of the conventional cell, and run from Γ up to the wave that doubles the primitive cell. A point with * is interpolated, which is least sure for the lowest branches, and can make a real mode imaginary. At ζ = 0 the longitudinal modes have their shift for that direction.", "The remaining notes are on the crystal's structure and ground state.", "The gap in r²SCAN is typically 20 to 30% too narrow, by our tests."], "caution": "The crystal's structure or ground state is in some doubt; see the notes after the results.", "structure": {"cell": {"a": 5.774, "c": 8.158}, "sites": [["Mg", "4a", 0, 0.2442, 0], ["Ga", "4b", 0.5, 0.2418, 0], ["Al", "4c", 0.2535, 0.2535, 0.375], ["O", "8d", 0.0036, 0.2579, 0.7477], ["O", "8d", 0.2579, 0.4927, 0.9932]], "relaxed_in": "r²SCAN", "starting_structure": "a calculated one from the Open Quantum Materials Database"}, "values": {"has_imaginary_modes": false, "highest_frequency_cm-1": 834, "optical_frequencies_at_gamma_cm-1": [156, 160, 162, 162, 167, 180, 215, 236, 236, 247, 254, 261, 261, 291, 292, 292, 295, 295, 303, 307, 310, 310, 319, 339, 339, 347, 347, 350, 356, 359, 360, 360, 394, 394, 402, 408, 415, 428, 428, 431, 436, 440, 441, 443, 443, 444, 451, 452, 494, 494, 495, 497, 497, 514, 514, 514, 552, 555, 560, 560, 566, 573, 573, 580, 589, 612, 619, 642, 643, 643, 654, 654, 664, 673, 703, 708, 708, 722, 750, 785, 785], "highest_longitudinal_frequency_at_gamma_cm-1": 834, "frequencies_at_zone_boundary_cm-1": {"Z": [107, 107, 108, 108, 155, 155, 163, 163, 186, 186, 212, 212, 252, 252, 265, 265, 274, 274, 281, 281, 300, 300, 300, 300, 319, 319, 355, 355, 356, 356, 376, 376, 395, 395, 395, 395, 402, 402, 416, 416, 421, 421, 431, 431, 435, 435, 448, 448, 451, 451, 463, 463, 473, 473, 493, 493, 539, 539, 540, 540, 545, 545, 560, 560, 581, 581, 587, 587, 630, 630, 648, 648, 649, 649, 657, 657, 698, 698, 741, 741, 744, 744, 810, 810], "X": [120, 124, 138, 152, 167, 169, 176, 184, 196, 203, 206, 218, 236, 250, 256, 265, 272, 278, 281, 289, 306, 309, 313, 337, 339, 353, 358, 359, 363, 366, 373, 376, 389, 391, 394, 396, 406, 406, 412, 413, 413, 418, 425, 425, 426, 434, 445, 447, 449, 450, 453, 469, 475, 476, 482, 494, 528, 529, 531, 532, 541, 558, 565, 568, 572, 575, 579, 600, 614, 618, 630, 641, 656, 667, 673, 681, 692, 703, 735, 742, 742, 754, 792, 831], "R": [134, 134, 137, 137, 150, 150, 163, 163, 183, 183, 225, 225, 243, 243, 268, 268, 275, 275, 293, 293, 315, 315, 334, 334, 340, 340, 350, 350, 362, 362, 389, 389, 394, 394, 398, 398, 403, 403, 412, 412, 418, 418, 425, 425, 431, 431, 440, 440, 450, 450, 453, 453, 468, 468, 484, 484, 522, 522, 539, 539, 547, 547, 573, 573, 575, 575, 579, 579, 628, 628, 633, 633, 662, 662, 679, 679, 699, 699, 718, 718, 755, 755, 817, 817], "M": [158, 160, 160, 162, 173, 177, 177, 198, 214, 229, 229, 230, 264, 271, 278, 278, 283, 283, 286, 289, 299, 299, 309, 328, 330, 337, 345, 346, 346, 361, 361, 374, 375, 377, 396, 396, 407, 407, 409, 419, 427, 427, 432, 435, 440, 441, 441, 445, 458, 458, 460, 466, 481, 485, 495, 495, 513, 513, 522, 530, 560, 560, 561, 564, 579, 579, 583, 583, 609, 626, 640, 640, 658, 658, 672, 696, 706, 707, 709, 709, 763, 787, 787, 808], "A": [163, 163, 171, 171, 178, 178, 198, 198, 211, 211, 216, 216, 247, 247, 255, 255, 283, 283, 299, 299, 314, 314, 326, 326, 346, 346, 358, 358, 360, 360, 382, 382, 384, 384, 390, 390, 404, 404, 405, 405, 419, 419, 421, 421, 430, 430, 444, 444, 450, 450, 455, 455, 496, 496, 502, 502, 522, 522, 527, 527, 545, 545, 564, 564, 574, 574, 580, 580, 622, 622, 633, 633, 663, 663, 680, 680, 710, 710, 714, 714, 774, 774, 798, 798]}, "dispersion_cm-1": {"(ζ, 0, 0)": {"ζ = 0": [0, 0, 0, 156, 160, 162, 162, 167, 180, 215, 235, 237, 247, 254, 261, 263, 291, 292, 292, 295, 295, 303, 307, 310, 310, 319, 339, 339, 347, 349, 350, 356, 359, 360, 366, 394, 402, 403, 408, 415, 428, 431, 436, 440, 441, 443, 443, 444, 451, 452, 486, 494, 494, 495, 497, 514, 514, 514, 535, 552, 555, 561, 563, 566, 573, 573, 580, 589, 612, 619, 642, 643, 652, 654, 664, 673, 702, 703, 708, 722, 750, 775, 785, 834], "ζ = 1/4*": [62, 79, 126, 157, 160, 160, 169, 182, 189, 207, 219, 222, 239, 251, 260, 261, 277, 278, 289, 294, 299, 308, 311, 324, 337, 341, 346, 347, 357, 359, 360, 369, 371, 375, 386, 388, 400, 406, 407, 412, 423, 425, 429, 430, 435, 441, 444, 449, 450, 452, 462, 473, 488, 492, 497, 506, 515, 523, 536, 544, 544, 558, 564, 571, 573, 574, 583, 591, 616, 616, 633, 650, 652, 662, 663, 683, 692, 704, 718, 731, 748, 772, 784, 832], "ζ = 1/2": [120, 124, 138, 152, 167, 169, 176, 184, 196, 203, 206, 218, 236, 250, 256, 265, 272, 278, 281, 289, 306, 309, 313, 337, 339, 353, 358, 359, 363, 366, 373, 376, 389, 391, 394, 396, 406, 406, 412, 413, 413, 418, 425, 425, 426, 434, 445, 447, 449, 450, 453, 469, 475, 476, 482, 494, 528, 529, 531, 532, 541, 558, 565, 568, 572, 575, 579, 600, 614, 618, 630, 641, 656, 667, 673, 681, 692, 703, 735, 742, 742, 754, 792, 831]}, "(ζ, ζ, 0)": {"ζ = 0": [0, 0, 0, 156, 160, 162, 162, 167, 180, 215, 235, 237, 247, 254, 261, 263, 291, 292, 292, 295, 295, 303, 307, 310, 310, 319, 339, 339, 347, 349, 350, 356, 359, 360, 366, 394, 402, 403, 408, 415, 428, 431, 436, 440, 441, 443, 443, 444, 451, 452, 486, 494, 494, 495, 497, 514, 514, 514, 535, 552, 555, 561, 563, 566, 573, 573, 580, 589, 612, 619, 642, 643, 652, 654, 664, 673, 702, 703, 708, 722, 750, 775, 785, 834], "ζ = 1/4*": [106, 108, 159, 161, 167, 169, 175, 182, 198, 205, 220, 228, 234, 241, 262, 266, 275, 285, 287, 295, 302, 310, 315, 320, 320, 344, 350, 354, 357, 365, 372, 377, 381, 383, 394, 394, 404, 406, 409, 415, 416, 420, 430, 432, 437, 441, 442, 443, 452, 454, 460, 462, 466, 485, 502, 504, 515, 520, 537, 545, 548, 557, 561, 567, 572, 578, 581, 583, 613, 620, 644, 647, 650, 654, 677, 684, 692, 710, 714, 740, 742, 774, 786, 824], "ζ = 1/2": [158, 160, 160, 162, 173, 177, 177, 198, 214, 229, 229, 230, 264, 271, 278, 278, 283, 283, 286, 289, 299, 299, 309, 328, 330, 337, 345, 346, 346, 361, 361, 374, 375, 377, 396, 396, 407, 407, 409, 419, 427, 427, 432, 435, 440, 441, 441, 445, 458, 458, 460, 466, 481, 485, 495, 495, 513, 513, 522, 530, 560, 560, 561, 564, 579, 579, 583, 583, 609, 626, 640, 640, 658, 658, 672, 696, 706, 707, 709, 709, 763, 787, 787, 808]}, "(0, 0, ζ)": {"ζ = 0": [0, 0, 0, 156, 160, 162, 162, 167, 180, 215, 235, 235, 247, 256, 261, 261, 292, 292, 292, 295, 295, 305, 307, 310, 310, 319, 339, 339, 347, 347, 350, 356, 359, 360, 360, 394, 394, 408, 415, 428, 428, 431, 435, 440, 441, 443, 443, 444, 451, 451, 483, 494, 494, 497, 497, 514, 514, 514, 527, 552, 555, 561, 561, 566, 573, 573, 580, 589, 619, 642, 643, 643, 645, 654, 654, 664, 703, 708, 708, 722, 750, 785, 785, 818], "ζ = 1/4*": [56, 57, 84, 142, 148, 161, 162, 164, 182, 209, 225, 226, 252, 257, 259, 269, 274, 283, 286, 288, 293, 297, 306, 307, 307, 329, 347, 353, 355, 355, 361, 362, 365, 367, 379, 395, 406, 411, 412, 426, 426, 430, 431, 435, 438, 440, 444, 447, 450, 458, 459, 471, 483, 493, 494, 506, 525, 531, 532, 549, 551, 553, 558, 566, 576, 580, 581, 589, 623, 636, 644, 647, 648, 651, 655, 662, 698, 701, 726, 728, 749, 765, 801, 816], "ζ = 1/2": [107, 107, 108, 108, 155, 155, 163, 163, 186, 186, 212, 212, 252, 252, 265, 265, 274, 274, 281, 281, 300, 300, 300, 300, 319, 319, 355, 355, 356, 356, 376, 376, 395, 395, 395, 395, 402, 402, 416, 416, 421, 421, 431, 431, 435, 435, 448, 448, 451, 451, 463, 463, 473, 473, 493, 493, 539, 539, 540, 540, 545, 545, 560, 560, 581, 581, 587, 587, 630, 630, 648, 648, 649, 649, 657, 657, 698, 698, 741, 741, 744, 744, 810, 810]}}, "density_of_states": {"bin_width_cm-1": 50, "percent_of_modes": [0, 1, 3, 8, 5, 8, 8, 11, 16, 8, 6, 8, 5, 6, 4, 2, 2]}, "mean_frequency_cm-1": 435, "mean_frequency_by_element_cm-1": {"Mg": 370, "Ga": 245, "Al": 450, "O": 495}, "debye_temperature_of_the_mean_frequency_K": 835, "widest_gap_cm-1": 9, "branch_groups": [{"branches": 68, "range_cm-1": [0, 600], "kinetic_energy_percent": {"O": 53, "Ga": 17, "Mg": 17, "Al": 12}}, {"branches": 16, "range_cm-1": [609, 834], "kinetic_energy_percent": {"O": 75, "Al": 22}}], "zero_point_energy_meV_per_atom": 80.9, "vibrational_free_energy_meV_per_atom": {"50 K": 81, "100 K": 80, "200 K": 76, "298 K": 65, "600 K": 0, "1000 K": -141}, "vibrational_entropy_J_per_K_mol_atoms": {"50 K": 0.3, "100 K": 1.8, "200 K": 7.4, "298 K": 13.3, "600 K": 27.5, "1000 K": 39.5}, "isochoric_heat_capacity_J_per_K_mol_atoms": {"50 K": 0.8, "100 K": 4.3, "200 K": 12.4, "298 K": 17.3, "600 K": 22.5, "1000 K": 24.0}, "isochoric_specific_heat_at_298_K_J_per_g_K": 0.655, "mean_on_site_force_constant_N_per_m": {"Mg": 218, "Ga": 304, "Al": 374, "O": 254}, "rms_displacement_along_one_axis_at_298_K_Å": {"Mg": 0.064, "Ga": 0.057, "Al": 0.056, "O": 0.063}, "rms_displacement_along_one_axis_at_0_K_Å": {"Mg": 0.047, "Ga": 0.035, "Al": 0.041, "O": 0.05}, "rms_displacement_by_axis_at_298_K_Å": {"Mg": {"c": 0.064, "perpendicular to c": 0.064}, "Ga": {"c": 0.057, "perpendicular to c": 0.057}, "Al": {"c": 0.056, "perpendicular to c": 0.056}, "O": {"c": 0.063, "perpendicular to c": 0.063}}}, "ground_state": {"method": "r²SCAN", "program": "dft", "energy_above_hull_meV_per_atom": 55, "magnetic_order": "none"}, "notes_on_the_results": {"notes": ["The zone's boundary is listed only where a wave doubles the cell. The softest mode there has 48% of its kinetic energy on Ga, 29% on O, 13% on Al and 11% on Mg, and moves the atoms mostly perpendicular to c. Ga moves furthest.", "The remaining notes are on the crystal's structure and ground state.", "The crystal lies 55 meV per atom above another structure of this formula, one from OQMD in space group P4_122 too but with its atoms arranged differently."]}, "run_times": {"this_property": ["r²SCAN single point, 25 runs (28 atoms, 32 k-points): 17 to 25 s each on 4 vCPUs, summing to 9.6 min.", "r²SCAN single point, 76 runs (56 atoms, 16 k-points): 9 to 21 s each on 16 vCPUs, summing to 17 min.", "r²SCAN DFPT permittivity and Born charges with their ground state (28 atoms, 36 k-points, further k-points of its own for the field's response): 13 s on 16 vCPUs (Intel Xeon).", "phonopy, phonon spectrum and thermal properties from given force constants (28 atoms): 7 s on 4 vCPUs (Intel Xeon).", "phonopy, phonon density of states from given force constants (28 atoms): 2 s on 4 vCPUs (Intel Xeon).", "phonopy, phonon dispersion from given force constants (28 atoms): 2 s on 4 vCPUs (Intel Xeon).", "Together these used 5.2 vCPU-hours."]}}